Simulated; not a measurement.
{"formula": "Hg3SeS2", "space_group": "Cmc2_1", "property": "Seebeck coefficient against doping and temperature", "of": {"carriers": "holes"}, "method": {"name": "Boltzmann equation at a constant relaxation time, on r²SCAN's bands with spin–orbit coupling and without rVV10", "program": "The DFT code and BoltzTraP2 26.3.1", "known_error": "In our tests on six undoped semimetals at 300 K, it had the wrong sign in four, and missed the measured coefficients by 9 to 177 μV/K. In later tests with the DFT code on ScAs and WSi₂, whose bands overlap by over 1 eV, it had the right signs, and missed their small coefficients by up to 7 μV/K. In our tests on 18 doped crystals with gaps under 1 eV in r²SCAN, it missed 76 measured coefficients by 24 μV/K in the median, and nine in ten by under 100."}, "notes": ["BoltzTraP2 interpolated the bands from 104 k-points that symmetry leaves distinct, and misses further points near the edges by about 3 meV.", "The undoped values hang on the gap, and the coefficient above all on the assumption that electrons and holes have the same relaxation time.", "Each mass is that of one parabolic band with as many holes and the same conductivity or Seebeck coefficient. Those are of the holes alone, and count the undoped crystal's own among them.", "The values without an axis are for grains of all orientations side by side.", "While one sign of carrier conducts, the coefficient depends on how the relaxation time changes with energy, and not on its length. The second set of values has scattering in proportion to the density of states, which in doped crystals missed measurements by more, nearly always falling short, and sometimes had the wrong sign.", "Doping only moves the Fermi level in the static crystal's bands, which is crude at 10²¹ per cm³. Phonon drag and polarons are left out, and whether the crystal can be so doped or so heated isn't calculated."], "caution": "Some of these results are doubtful; see the notes after them.", "values": {"net_doping_per_cm3": [1e+18, 1e+19, 1e+20, 1e+21], "seebeck_coefficient_microvolt_per_K": {"300 K": [-50, 70, 154, 52], "600 K": [-56, -9, 193, 98], "900 K": [-56, -32, 162, 131]}, "seebeck_coefficient_with_scattering_by_density_of_states_microvolt_per_K": {"300 K": [-54, -103, -165, 30], "600 K": [-39, -56, -140, 20], "900 K": [-35, -43, -98, -58]}, "seebeck_coefficient_by_axis_microvolt_per_K": {"a": {"300 K": [-49, 65, 154, 50], "600 K": [-53, -7, 190, 96], "900 K": [-52, -29, 159, 129]}, "b": {"300 K": [-47, 64, 153, 50], "600 K": [-51, -6, 189, 95], "900 K": [-51, -28, 159, 128]}, "c": {"300 K": [-57, 86, 154, 56], "600 K": [-64, -14, 201, 102], "900 K": [-64, -40, 166, 136]}}, "conductivity_over_relaxation_time_1e18_per_ohm_m_s": {"300 K": [0.77, 0.66, 2.8, 25], "600 K": [2.0, 1.7, 3.0, 25], "900 K": [3.5, 3.2, 3.7, 24]}, "conductivity_over_relaxation_time_by_axis_1e18_per_ohm_m_s": {"a": {"300 K": [0.84, 0.71, 2.9, 25], "600 K": [2.0, 1.8, 3.1, 25], "900 K": [3.5, 3.2, 3.8, 24]}, "b": {"300 K": [0.86, 0.73, 3.0, 25], "600 K": [2.1, 1.8, 3.2, 25], "900 K": [3.5, 3.3, 3.8, 24]}, "c": {"300 K": [0.61, 0.53, 2.5, 24], "600 K": [1.8, 1.5, 2.7, 24], "900 K": [3.3, 3.0, 3.4, 24]}}, "undoped_seebeck_coefficient_microvolt_per_K": {"300 K": -60, "600 K": -59, "900 K": -58}, "undoped_seebeck_coefficient_with_scattering_by_density_of_states_microvolt_per_K": {"300 K": -47, "600 K": -37, "900 K": -34}, "undoped_seebeck_coefficient_by_axis_microvolt_per_K": {"a": {"300 K": -57, "600 K": -56, "900 K": -54}, "b": {"300 K": -56, "600 K": -55, "900 K": -53}, "c": {"300 K": -69, "600 K": -68, "900 K": -66}}, "undoped_conductivity_over_relaxation_time_1e18_per_ohm_m_s": {"300 K": 0.84, "600 K": 2.0, "900 K": 3.5}, "undoped_conductivity_over_relaxation_time_by_axis_1e18_per_ohm_m_s": {"a": {"300 K": 0.91, "600 K": 2.1, "900 K": 3.6}, "b": {"300 K": 0.93, "600 K": 2.1, "900 K": 3.6}, "c": {"300 K": 0.67, "600 K": 1.8, "900 K": 3.4}}, "undoped_carriers_of_each_sign_per_cm3": {"300 K": 1.9e+18, "600 K": 6.4e+18, "900 K": 1.4e+19}, "fermi_level_below_the_valence_band_top_eV": {"300 K": [-0.07, -0.03, 0.04, 0.23], "600 K": [-0.15, -0.11, 0.0, 0.21], "900 K": [-0.22, -0.19, -0.06, 0.19]}, "conductivity_mass_in_electron_masses": {"300 K": [1.0, 1.0, 1.0, 1.1], "600 K": [1.1, 1.1, 1.1, 1.1], "900 K": [1.1, 1.1, 1.1, 1.2]}, "seebeck_mass_in_electron_masses": {"300 K": [1.5, 1.4, 1.5, 1.7], "600 K": [1.6, 1.6, 1.6, 1.8], "900 K": [1.6, 1.6, 1.6, 1.7]}, "highest_power_factor_over_relaxation_time_1e10_W_per_m_K2_s": {"300 K": 7.4, "600 K": 24, "900 K": 41}, "doping_at_that_power_factor_per_cm3": {"300 K": 3e+20, "600 K": 8e+20, "900 K": 1e+21}, "seebeck_coefficient_at_that_power_factor_microvolt_per_K": {"300 K": 91, "600 K": 107, "900 K": 131}, "with_a_coefficient_of_at_least_100_microvolt_per_K": {"highest_power_factor_over_relaxation_time_1e10_W_per_m_K2_s": {"300 K": 7.4}, "doping_at_that_power_factor_per_cm3": {"300 K": 3e+20}, "seebeck_coefficient_at_that_power_factor_microvolt_per_K": {"300 K": 101}}, "gap_of_these_bands_eV": 0.0}, "structure": {"cell": {"a": 12.68, "b": 7.314, "c": 6.909}, "sites": [["Hg", "4a", 0, 0.1765, 0], ["Hg", "8b", 0.1714, 0.338, 0.4805], ["Se", "4a", 0, 0.1703, 0.613], ["S", "8b", 0.1686, 0.3351, 0.1106]], "relaxed_in": "r²SCAN+rVV10", "starting_structure": "a calculated one from the Alexandria database"}, "ground_state": {"method": "r²SCAN+rVV10", "program": "dft", "energy_above_hull_meV_per_atom": 40, "magnetic_order": "none"}, "notes_on_the_results": {"notes": ["The undoped crystal's own electrons and holes change the coefficient by 10 μV/K or more up to 10¹⁹ per cm³ at 300 K, up to 10²⁰ at 600 K and up to 10²⁰ at 900 K, and the second set's often at heavier doping and lower temperature too. Those values, of which some even have their sign reversed, hang on the gap, and on giving electrons and holes the same relaxation time. r²SCAN can close a real gap. HSE06 gives these bands a gap of 0.23 eV.", "The bands have next to no gap or overlap, against a gap or overlap of under 0.05 eV without spin–orbit coupling. A narrow gap or an overlap can change much with the method, and these results with it.", "Within 0.3 eV of their top, the valence bands have maxima at Γ (one valley) and at a point near k = (0, 0, 0.05) (2 valleys, 0.01 eV lower). Here k is in the reciprocal axes of the conventional cell. Valleys with a barrier of under 15 meV between them count as one.", "If the real crystal has a gap, even HSE06 may leave it too narrow or closed, since the structure was relaxed without one, which can move the bonds that set it.", "The highest power factor is sought among the dopings of 10¹⁷ to 10²¹ per cm³ that give the coefficient the carriers' own sign, and leave the Fermi level within 0.5 eV of the gap. At 900 K it is still rising at one of those limits. At 300 K its coefficient is under 100 μV/K in size, so the carriers' own conduction of heat would leave a poor thermoelectric.", "The remaining notes are on the crystal's structure and ground state.", "The ground state's bands, in r²SCAN+rVV10, touch or overlap only slightly, and that functional can close a real gap."]}, "run_times": {"this_property": ["r²SCAN single point (12 atoms, 36 k-points): 13 s on 4 vCPUs (AMD EPYC).", "r²SCAN single point (12 atoms, 300 k-points): 16 s on 16 vCPUs (AMD EPYC).", "r²SCAN single point with band energies, 2 runs (12 atoms, 144 k-points): 27 s (bands at 136 k-points) and 39 s (bands at 394 k-points) on 16 vCPUs (AMD EPYC).", "r²SCAN single point with band energies (12 atoms, 144 k-points, bands at 4 k-points): 30 s on 4 vCPUs (AMD EPYC).", "r²SCAN+SOC single point with band energies, 4 runs (12 atoms, 180 k-points): from 43 s (bands at 22 k-points) to 64 s (bands at 62 k-points) on 16 vCPUs (AMD EPYC), summing to 3.5 min.", "BoltzTraP2, band interpolation and Boltzmann transport (12 atoms, 14 bands, 104 irreducible k-points): 10 s on 4 vCPUs (AMD EPYC).", "BoltzTraP2, band interpolation and search for valleys (12 atoms, 14 bands, 104 irreducible k-points): 10 s on 4 vCPUs (AMD EPYC).", "Together these used 82 vCPU-minutes."]}}